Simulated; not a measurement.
{"formula": "Sr6Sb2AsP", "space_group": "P2_1/c", "property": "phonon spectrum", "method": {"name": "harmonic phonons by finite displacements in r²SCAN+rVV10", "program": "The DFT code for the forces and phonopy 4.13 for the interpolation, with our own scripts for the force constants and sums", "known_error": "In our tests of r²SCAN on insulators without moments, the highest optical frequency at Γ, without any longitudinal shift, was typically 1.3% from the measured one (91 crystals) and the entropy at 298 K 1.2% (62), with nine in ten within about 6 and 4%, but one soft polar mode was 30% too low."}, "notes": ["The force constants are from frozen waves at 8 distinct wavevectors, on a superlattice that is at least 15 Å across.", "The LO–TO splitting is from Born charges and ε∞ found by perturbation theory with r²SCAN.", "The optical frequencies at Γ are without the shift of the longitudinal modes.", "The sums over the modes are given whether or not the crystal survives to each temperature, and leave out anharmonicity and thermal expansion.", "An instability between the calculated wavevectors could be missed, as could a weak one to a uniform strain.", "The Debye temperature is that of a Debye spectrum with the same mean frequency, and can lie far from the usual one, which rests on the sound waves.", "The dispersion's lines are in the reciprocal axes of the conventional cell, and run from Γ up to the wave that doubles the primitive cell. A point with * is interpolated, which is least sure for the lowest branches, and can make a real mode imaginary. At ζ = 0 the longitudinal modes have their shift for that direction.", "Wavevectors q are in the reciprocal axes of the conventional cell.", "The values leave out spin–orbit coupling.", "The remaining notes are on the crystal's structure and ground state.", "The gap in r²SCAN+rVV10 is typically 20 to 30% too narrow, by our tests."], "structure": {"cell": {"a": 7.85, "b": 8.362, "c": 13.678, "beta": 125}, "sites": [["Sr", "4e", 0.1308, 0.1908, 0.4391], ["Sr", "4e", 0.2513, 0.6953, 0.4381], ["Sr", "4e", 0.3758, 0.0548, 0.2524], ["Sb", "4e", 0.227, 0.074, 0.7498], ["As", "2a", 0, 0, 0], ["P", "2d", 0.5, 0, 0.5]], "relaxed_in": "r²SCAN+rVV10", "starting_structure": "a calculated one from the Alexandria database"}, "values": {"has_imaginary_modes": false, "highest_frequency_cm-1": 268, "optical_frequencies_at_gamma_cm-1": [26, 40, 41, 51, 52, 53, 57, 58, 61, 61, 65, 66, 73, 75, 75, 76, 79, 79, 81, 82, 89, 93, 94, 95, 95, 105, 105, 110, 111, 113, 116, 120, 121, 124, 127, 127, 130, 130, 130, 132, 135, 138, 155, 159, 163, 166, 168, 169, 170, 178, 183, 222, 226, 240, 240, 253, 260], "highest_longitudinal_frequency_at_gamma_cm-1": 268, "frequencies_at_zone_boundary_cm-1": {"q = (0, 0, 1/2)": [25, 25, 31, 31, 37, 37, 48, 48, 51, 51, 55, 55, 63, 63, 76, 76, 77, 77, 81, 81, 84, 84, 88, 88, 91, 91, 99, 99, 109, 109, 115, 115, 118, 118, 119, 119, 124, 124, 128, 128, 128, 128, 134, 134, 138, 138, 158, 158, 163, 163, 172, 172, 188, 188, 226, 226, 241, 241, 265, 265], "q = (1/2, 1/2, 1/2)": [26, 26, 32, 32, 43, 43, 50, 50, 54, 54, 58, 58, 60, 60, 63, 63, 68, 68, 74, 74, 79, 79, 83, 83, 85, 85, 99, 99, 110, 110, 110, 110, 114, 114, 118, 118, 126, 126, 129, 129, 134, 134, 140, 140, 155, 155, 160, 160, 167, 167, 173, 173, 181, 181, 223, 223, 244, 244, 258, 258], "q = (0, 1/2, 1/2)": [28, 28, 29, 29, 45, 45, 47, 47, 54, 54, 57, 57, 64, 64, 66, 66, 79, 79, 79, 79, 89, 89, 94, 94, 98, 98, 103, 103, 104, 104, 111, 111, 113, 113, 120, 120, 121, 121, 124, 124, 133, 133, 138, 138, 138, 138, 142, 142, 166, 166, 173, 173, 193, 193, 228, 228, 241, 241, 262, 262], "q = (1/2, 0, 1/2)": [28, 28, 32, 32, 41, 41, 43, 43, 52, 52, 55, 55, 63, 63, 66, 66, 72, 72, 81, 81, 82, 82, 91, 91, 98, 98, 99, 99, 106, 106, 113, 113, 115, 115, 116, 116, 121, 121, 123, 123, 134, 134, 137, 137, 140, 140, 154, 154, 165, 165, 179, 179, 185, 185, 223, 223, 250, 250, 255, 255], "q = (1/2, 0, 0)": [28, 30, 33, 34, 37, 39, 45, 46, 52, 54, 60, 61, 61, 63, 65, 66, 74, 75, 79, 80, 84, 84, 88, 89, 98, 98, 104, 104, 106, 110, 112, 112, 114, 117, 117, 119, 119, 120, 123, 124, 128, 132, 136, 139, 140, 140, 146, 147, 163, 166, 175, 177, 190, 190, 222, 224, 244, 248, 258, 261], "q = (0, 1/2, 0)": [32, 32, 39, 39, 40, 40, 46, 46, 49, 49, 57, 57, 59, 59, 70, 70, 72, 72, 84, 84, 87, 87, 90, 90, 95, 95, 100, 100, 107, 107, 109, 109, 113, 113, 118, 118, 119, 119, 128, 128, 133, 133, 135, 135, 142, 142, 152, 152, 168, 168, 174, 174, 187, 187, 230, 230, 241, 241, 260, 260], "q = (1/2, 1/2, 0)": [33, 33, 37, 37, 41, 41, 43, 43, 52, 52, 53, 53, 56, 56, 58, 58, 74, 74, 77, 77, 81, 81, 82, 82, 100, 100, 101, 101, 108, 108, 111, 111, 117, 117, 120, 120, 122, 122, 125, 125, 135, 135, 136, 136, 152, 152, 155, 155, 164, 164, 175, 175, 185, 185, 223, 223, 246, 246, 257, 257]}, "dispersion_cm-1": {"(ζ, 0, 0)": {"ζ = 0": [0, 0, 0, 26, 41, 45, 51, 52, 53, 57, 58, 61, 61, 65, 70, 73, 75, 76, 79, 79, 80, 81, 82, 90, 93, 94, 95, 95, 105, 107, 109, 111, 116, 116, 120, 121, 125, 127, 127, 130, 130, 132, 135, 136, 138, 155, 160, 163, 165, 168, 170, 174, 181, 183, 225, 226, 240, 245, 260, 265], "ζ = 1/4*": [22, 25, 31, 37, 39, 42, 43, 46, 48, 53, 58, 58, 59, 60, 68, 72, 75, 75, 77, 81, 82, 84, 90, 91, 94, 95, 97, 102, 104, 109, 112, 114, 115, 117, 120, 120, 121, 121, 124, 126, 129, 133, 136, 136, 139, 148, 153, 155, 162, 166, 174, 177, 187, 187, 224, 225, 245, 245, 258, 263], "ζ = 1/2": [28, 30, 33, 34, 37, 39, 45, 46, 52, 54, 60, 61, 61, 63, 65, 66, 74, 75, 79, 80, 84, 84, 88, 89, 98, 98, 104, 104, 106, 110, 112, 112, 114, 117, 117, 119, 119, 120, 123, 124, 128, 132, 136, 139, 140, 140, 146, 147, 163, 166, 175, 177, 190, 190, 222, 224, 244, 248, 258, 261]}, "(0, ζ, 0)": {"ζ = 0": [0, 0, 0, 26, 40, 41, 51, 52, 57, 57, 58, 61, 61, 65, 66, 73, 75, 75, 76, 79, 80, 81, 84, 89, 93, 94, 95, 95, 105, 105, 109, 111, 113, 116, 120, 122, 124, 127, 127, 130, 130, 132, 135, 138, 142, 155, 159, 165, 168, 168, 169, 172, 178, 185, 222, 236, 240, 244, 253, 268], "ζ = 1/4*": [21, 22, 30, 37, 38, 44, 46, 49, 52, 55, 57, 58, 58, 61, 66, 69, 73, 76, 77, 79, 84, 86, 88, 90, 94, 95, 96, 104, 104, 107, 108, 111, 115, 116, 119, 120, 121, 124, 127, 128, 129, 133, 134, 139, 142, 150, 154, 158, 166, 168, 172, 176, 183, 186, 224, 234, 240, 242, 255, 266], "ζ = 1/2": [32, 32, 39, 39, 40, 40, 46, 46, 49, 49, 57, 57, 59, 59, 70, 70, 72, 72, 84, 84, 87, 87, 90, 90, 95, 95, 100, 100, 107, 107, 109, 109, 113, 113, 118, 118, 119, 119, 128, 128, 133, 133, 135, 135, 142, 142, 152, 152, 168, 168, 174, 174, 187, 187, 230, 230, 241, 241, 260, 260]}, "(0, 0, ζ)": {"ζ = 0": [0, 0, 0, 26, 41, 51, 52, 53, 54, 57, 58, 61, 61, 65, 66, 73, 75, 76, 79, 79, 81, 82, 82, 90, 93, 94, 95, 95, 105, 105, 109, 111, 116, 120, 121, 123, 124, 127, 127, 130, 130, 130, 132, 135, 138, 155, 162, 163, 165, 168, 170, 170, 182, 183, 226, 226, 240, 241, 260, 268], "ζ = 1/4*": [13, 16, 26, 28, 37, 44, 48, 50, 50, 57, 60, 60, 63, 63, 67, 75, 76, 76, 79, 82, 83, 86, 86, 88, 90, 91, 94, 101, 105, 105, 111, 114, 117, 118, 121, 122, 124, 125, 127, 128, 128, 132, 133, 134, 136, 148, 160, 161, 164, 164, 171, 171, 186, 186, 226, 226, 240, 241, 262, 267], "ζ = 1/2": [25, 25, 31, 31, 37, 37, 48, 48, 51, 51, 55, 55, 63, 63, 76, 76, 77, 77, 81, 81, 84, 84, 88, 88, 91, 91, 99, 99, 109, 109, 115, 115, 118, 118, 119, 119, 124, 124, 128, 128, 128, 128, 134, 134, 138, 138, 158, 158, 163, 163, 172, 172, 188, 188, 226, 226, 241, 241, 265, 265]}}, "density_of_states": {"bin_width_cm-1": 20, "percent_of_modes": [0, 7, 14, 11, 12, 14, 15, 6, 7, 3, 0, 3, 5, 1]}, "mean_frequency_cm-1": 114, "mean_frequency_by_element_cm-1": {"Sr": 102, "Sb": 82, "As": 139, "P": 224}, "debye_temperature_of_the_mean_frequency_K": 219, "widest_gap_cm-1": 29, "branch_groups": [{"branches": 54, "range_cm-1": [0, 193], "kinetic_energy_percent": {"Sr": 65, "Sb": 22, "As": 11}}, {"branches": 6, "range_cm-1": [222, 268], "kinetic_energy_percent": {"P": 86, "Sr": 13}}], "zero_point_energy_meV_per_atom": 21.2, "vibrational_free_energy_meV_per_atom": {"50 K": 20, "100 K": 12, "200 K": -16, "298 K": -56, "600 K": -223, "1000 K": -505}, "vibrational_entropy_J_per_K_mol_atoms": {"50 K": 8.1, "100 K": 19.4, "200 K": 34.4, "298 K": 43.9, "600 K": 61.1, "1000 K": 73.8}, "isochoric_heat_capacity_J_per_K_mol_atoms": {"50 K": 12.3, "100 K": 19.6, "200 K": 23.3, "298 K": 24.2, "600 K": 24.7, "1000 K": 24.9}, "isochoric_specific_heat_at_298_K_J_per_g_K": 0.276, "mean_on_site_force_constant_N_per_m": {"Sr": 65, "Sb": 58, "As": 95, "P": 96}, "rms_displacement_along_one_axis_at_298_K_Å": {"Sr": 0.137, "Sb": 0.135, "As": 0.109, "P": 0.108}, "rms_displacement_along_one_axis_at_0_K_Å": {"Sr": 0.05, "Sb": 0.046, "As": 0.045, "P": 0.054}, "rms_displacement_by_axis_at_298_K_Å": {"Sr": {"a": 0.138, "b": 0.127, "c": 0.143}, "Sb": {"a": 0.134, "b": 0.114, "c": 0.148}, "As": {"a": 0.111, "b": 0.103, "c": 0.111}, "P": {"a": 0.11, "b": 0.102, "c": 0.113}}}, "ground_state": {"method": "r²SCAN+rVV10", "program": "dft", "energy_above_hull_meV_per_atom": 10, "magnetic_order": "none"}, "notes_on_the_results": {"notes": ["The zone's boundary is listed only where a wave doubles the cell. The softest mode there has 62% of its kinetic energy on Sr and 29% on Sb, and moves the atoms mostly along a."]}, "run_times": {"this_property": ["r²SCAN+rVV10 single point, 145 runs: from 11 s (20 atoms, 32 k-points) to 99 s (40 atoms, 16 k-points) on 16 vCPUs, summing to 2.0 h.", "r²SCAN DFPT permittivity and Born charges with their ground state (20 atoms, 36 k-points, further k-points of its own for the field's response): 2.6 min on 16 vCPUs (Intel Xeon).", "phonopy, phonon spectrum and thermal properties from given force constants (20 atoms): 4 s on 4 vCPUs (AMD EPYC).", "phonopy, phonon density of states from given force constants (20 atoms): 2 s on 4 vCPUs (AMD EPYC).", "phonopy, phonon dispersion from given force constants (20 atoms): 1 s on 4 vCPUs (AMD EPYC).", "Together these used 33 vCPU-hours."]}}